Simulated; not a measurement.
{"fragment": "BH2N(C(CH3)(NCH(CH3)2))(CH(CH3)2)", "formula": "BC8H19N2", "face": "Co(0001)", "about": "Part of a network of reactions for the thermal atomic layer deposition of Co on itself. The slab was cut from the crystal at rev-vdW-DF2's lattice (a = 2.478, c = 4.003 Å), and is 6.0 Å thick, with its lowest 50% of atoms held. It's a magnet in rev-vdW-DF2, with up to 1.7 μB on an atom, and the learned potentials that proposed its structures take no spin. In rev-vdW-DF2's tests of this slab with Cl, CO and an adatom, a finer k-mesh than the energies' moved an energy of adsorption by up to 0.02 eV (1.2%), a wider cell (where the site was the same) by 0.01 eV (0.7%), and more held layers by 0.02 eV (0.9%), where the percentages are of those energies' mean size. r²SCAN+rVV10 makes the clean slab a stronger magnet than rev-vdW-DF2 does (1.80 μB an atom against 1.67), and can stand apart on it: counted from CH₄ and H₂, it puts a C atom 0.67 eV higher, against at most 0.13 on the pure metals without spin.", "method": "Plane-wave PAW DFT. rev-vdW-DF2 made the structures and vibrations, from starts that learned potentials proposed, and r²SCAN+rVV10, optB88-vdW and RPBE are single points on those structures. optB88-vdW is close kin to rev-vdW-DF2, so their agreement shows little, and RPBE has no dispersion, so it binds large fragments too weakly. A star marks what is adsorbed. Each fragment is alone in its cell on a clean face, where a film that grows is crowded and rough. Energies are electronic, with no zero-point energy unless they say so. The slab is Co100, with its lowest 50 atoms held, in a cell of 1.33 nm² by 25 Å, with a dipole correction. Its k-mesh is 2×2 shifted for structures and 2×2 shifted for energies, which are extrapolated from a Gaussian smearing of 0.2 eV. Each energy had a search for lower electronic states. rev-vdW-DF2's also tested for a magnet, and the other methods have spin only where it found one. Free molecules and solids were relaxed in rev-vdW-DF2 too, in cells and meshes of their own, and each method has one cutoff for them and the slab. Atoms count as bonded within 1.22 times the sum of their covalent radii plus 0.1 Å, and hollows of different stacking aren't told apart. Wavenumbers are with the slab held still, so by the reduced mass the stretch of a bond to one of its atoms is too low, by up to about half where that atom is much the lighter.", "search": "The learned potential PET-MAD relaxed 112 starts, which were made by docking it at random sites. It then tried 96 changes to the lowest. Another learned potential relaxed 144 more starts. DFT relaxed 4 of the proposed structures.", "known_errors": ["Against 9 binding energies of H, O and small molecules on Ru, Rh and Ir, derived from measurements, the mean absolute error was 0.33 eV (29% of the mean size) in rev-vdW-DF2, 0.49 (43%) in r²SCAN+rVV10, 0.33 (29%) in optB88-vdW and 0.29 (25%) in RPBE. In rev-vdW-DF2, all of them were too strong. RPBE's error is mostly that of NH₃ and two alkanes, which it binds too weakly or not at all. In rev-vdW-DF2, 7 differences between them of over 0.2 eV (0.61 on average) were 25% off, and 100% had the right sign. So rev-vdW-DF2 missed our pass mark (0.2 eV and 25%, with differences under 50% off and 85% right in sign). Trends between faces are barely tested. No measured case had a halogen, a precursor or a large ligand, or was on Mo or a compound.", "A random 75 early fragments were searched again, about three times as hard and from another seed. In rev-vdW-DF2 that found a state over 0.1 eV lower (3% of a mean formation energy) in 6 of them, by at most 0.8 eV. The larger ones among them had had about 50 to 65 starts on PET-MAD, where later ones have 112."], "first_starts_that_became_something_else_on_PET-MAD": {"BHN(C(CH3)(NCH(CH3)2))(CH(CH3)2)* + H*": 19, "BN(C(CH3)(NCH(CH3)2))(CH(CH3)2)* + 2 H*": 10, "BH2N(C(CH2)(NCH(CH3)2))(CH(CH3)2)* + H*": 5, "cyclo[BHC(CH3)(NCH(CH3)2)N(CH(CH3)2)]* + H*": 1, "others": 1}, "adsorption_energy_eV": {"reaction": "BH2N(C(CH3)(NCH(CH3)2))(CH(CH3)2)(g) → BH2N(C(CH3)(NCH(CH3)2))(CH(CH3)2)*", "rev-vdW-DF2": -2.28, "r²SCAN+rVV10": -2.66, "optB88-vdW": -2.28, "RPBE": 0.12, "range": "2.78 eV, 151% of their mean size (0.38 eV without RPBE)", "signs": "differ, but only by RPBE's"}, "formation_energy_eV": {"reaction": "BH3(g) + 2 NH3(g) + 8 CH4(g) → BH2N(C(CH3)(NCH(CH3)2))(CH(CH3)2)* + 11 H2(g)", "rev-vdW-DF2": 2.92, "r²SCAN+rVV10": 3.54, "optB88-vdW": 2.91, "RPBE": 7.11, "range": "4.20 eV, 102% of their mean size (0.63 eV without RPBE)", "signs": "agree"}, "desorption": {"about": "Whole, by detailed balance with an ideal gas, assuming that every collision sticks with no barrier, on 15 sites a nm². It may react sooner. The adsorbate's atoms vibrate harmonically on a rigid slab, with imaginary modes and those under 50 cm⁻¹ raised to that, which understates the entropy of what is loosely bound.", "°C": [200, 300, 400], "rev-vdW-DF2_zero_point_change_on_adsorbing_eV": -0.03, "free_energy_of_adsorption_at_10_Pa_eV": {"rev-vdW-DF2": [-0.74, -0.41, -0.09], "r²SCAN+rVV10": [-1.12, -0.79, -0.46], "optB88-vdW": [-0.74, -0.41, -0.08]}, "log10_rate_constant_per_s": {"rev-vdW-DF2": [-4.1, 0.1, 3.1], "r²SCAN+rVV10": [-8.1, -3.2, 0.3], "optB88-vdW": [-4.0, 0.2, 3.1], "range": [4.1, 3.4, 2.8]}, "unbound_at_this_structure_or_too_weakly_bound_for_a_rate_in": ["RPBE"]}, "in_rev-vdW-DF2": {"bonded": "B to 3 Co; H to 1 Co (×2); N to 1 Co (×2)", "bonds_to_the_slab_Å": {"B1–Co(s)": [2.05, 2.06, 2.14], "H2–Co(s)": [1.7], "H3–Co(s)": [1.7], "N4–Co(s)": [2.27], "N10–Co(s)": [2.04]}, "own_bonds_Å": {"B1–H2": 1.3, "B1–H3": 1.3, "B1–N4": 1.5, "N4–C5": 1.42, "C5–C6": 1.5, "C5–N10": 1.3, "N10–C11": 1.5, "C11–C13": 1.53, "C11–C17": 1.53, "N4–C21": 1.51, "C21–C23": 1.52, "C21–C27": 1.53}, "bader_charge_e": -0.36, "bader_charges_e": {"B1": 1.24, "N4": -1.31, "C5": 0.97, "C6": 0.02, "N10": -1.1, "C11": 0.3, "C13": 0.02, "C17": 0.02, "C21": 0.3, "C23": 0.01, "C27": 0.02}, "work_function_eV": {"clean": 5.22, "with_it": 3.74}, "d_band_centre_of_the_bonded_atoms_when_clean_eV": -1.39, "moment_of_the_cell_μB": {"clean": 165.6, "with_it": 164.43}, "largest_move_of_a_slab_atom_Å": 0.16, "wavenumbers_cm-1": "54 70 76 84 99 127 139 148 155 166 178 188 205 218 241 290 308 314 373 384 405 416 432 497 512 564 574 632 679 740 768 856 867 890 897 903 928 933 966 979 1007 1040 1106 1112 1119 1122 1149 1151 1174 1213 1255 1276 1289 1303 1345 1350 1352 1358 1370 1372 1412 1417 1421 1427 1432 1441 1443 1447 1455 1460 1560 1803 1860 2696 2775 2888 2932 2934 2952 2959 2980 2996 2997 3010 3012 3017 3022 3028 3041 3133", "poses_and_their_eV_above_it_on_the_structures_mesh": [["B to 3 Co; H to 1 Co (×2); N to 1 Co (×2)", 0.0], ["B to 3 Co; H to 1 Co (×2); N to 1 Co (×2)", 0.13], ["B to 3 Co; H to 1 Co; N to 1 Co; C to 1 Co; N to 2 Co", 0.21]], "structure_Å": "B1 0.00 0.00 1.53; H2 1.11 0.63 1.74; H3 -1.05 0.75 1.72; N4 -0.09 -1.28 2.32; C5 -1.35 -1.51 2.94; C6 -1.35 -1.45 4.44; H7 -1.03 -0.44 4.75; H8 -2.34 -1.64 4.87; H9 -0.65 -2.16 4.88; N10 -2.41 -1.63 2.20; C11 -3.77 -1.74 2.81; H12 -4.43 -1.81 1.92; C13 -4.24 -0.48 3.53; H14 -4.04 0.41 2.90; H15 -3.78 -0.32 4.51; H16 -5.33 -0.54 3.67; C17 -4.00 -3.06 3.53; H18 -5.08 -3.19 3.69; H19 -3.50 -3.14 4.50; H20 -3.66 -3.90 2.90; C21 1.18 -1.78 2.96; H22 1.91 -1.66 2.13; C23 1.14 -3.27 3.26; H24 2.16 -3.63 3.43; H25 0.73 -3.84 2.41; H26 0.54 -3.53 4.15; C27 1.73 -0.94 4.11; H28 1.65 0.14 3.89; H29 1.24 -1.14 5.07; H30 2.80 -1.17 4.22; Co(s) 0.00 -1.57 0.07; Co(s) -1.25 0.66 0.04; Co(s) 1.29 0.62 0.05; Co(s) -2.47 -1.57 0.16"}, "run_times": ["a search for a fragment's poses with the learned potential PET-MAD (130 atoms): 1,585 s on 16 vCPUs (Intel Xeon).", "relaxations with a learned potential, and not DFT (130 atoms): 29 s on one shared H100.", "rev-vdW-DF2 relaxation of a slab, 5 runs (100 to 130 atoms): 225 to 2,006 s each on 16 vCPUs (AMD EPYC, Intel Xeon).", "rev-vdW-DF2 single point on a slab, with a search for lower electronic states, 3 runs (100 to 130 atoms): 552 to 1,166 s each on 16 vCPUs (Intel Xeon).", "r²SCAN+rVV10 single point on a slab, with a search for lower electronic states, 2 runs (100 to 130 atoms): 754 to 836 s each on 16 vCPUs (AMD EPYC, Intel Xeon).", "optB88-vdW single point on a slab, with a search for lower electronic states, 2 runs (100 to 130 atoms): 289 to 478 s each on 16 vCPUs (AMD EPYC, Intel Xeon).", "RPBE single point on a slab, with a search for lower electronic states, 2 runs (100 to 130 atoms): 297 to 420 s each on 16 vCPUs (AMD EPYC).", "rev-vdW-DF2 force constants of an adsorbate by finite differences in the DFT code, 5 runs (130 atoms): 2,971 to 8,115 s each on 16 vCPUs (AMD EPYC, Intel Xeon)."]}